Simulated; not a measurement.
{"formula": "HfTa5", "space_group": "Cmmm", "property": "Bader charges", "method": {"name": "r²SCAN, with Bader's analysis of the density", "program": "our DFT code", "known_error": "In our tests on over 100 crystals, our DFT code's and VASP's mean charges of an element differed by 0.01 e in the median, and by about 0.3 e at most, in perchlorates, where our DFT code's match a calculation with all the electrons."}, "notes": ["Sites are numbered by element in the order of the structure's list, and are given only where an element's atoms differ by 0.05 e or more.", "A Bader charge is not an oxidation state: in a salt it's usually smaller, and in an alloy it also counts how the atoms share the space.", "Our own script averages the atoms' charges, and gives any maximum of the density on a bond between two like atoms of a non-metal or metalloid to those atoms.", "Electrons between the atoms, as in an electride, count as an atom's unless the density has a maximum there.", "The values leave out spin–orbit coupling."], "structure": {"cell": {"a": 4.719, "b": 10.011, "c": 4.735}, "sites": [["Hf", "2a", 0, 0, 0], ["Ta", "2c", 0.5, 0, 0.5], ["Ta", "4i", 0, 0.327, 0], ["Ta", "4j", 0, 0.1728, 0.5]], "relaxed_in": "r²SCAN", "starting_structure": "a calculated one from the Alexandria database"}, "values": {"mean_charges_e": {"Hf": 0.93, "Ta": -0.19}, "charges_of_unlike_sites_e": {"Ta1": -0.16, "Ta2": -0.22, "Ta3": -0.17}, "mean_basin_volumes_Å3": {"Hf": 15.4, "Ta": 19.3}}, "ground_state": {"method": "r²SCAN", "program": "our DFT code", "energy_above_hull_meV_per_atom": 80, "magnetic_order": "none"}, "run_times": {"this_property": ["Our DFT code, r²SCAN single point with Bader charges (6 atoms, 864 k-points): 57 s on 4 vCPUs (Intel Xeon)."]}}